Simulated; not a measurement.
{"formula": "LiTlMoBr6", "space_group": "P-3", "property": "effective masses", "method": {"name": "r²SCAN+U+rVV10 without spin–orbit coupling or phonons, as the bare bands' conductivity masses, averaged over each edge's carriers at 300 K", "program": "The DFT code and BoltzTraP2 26.3.1"}, "notes": ["A carrier's mass is the harmonic mean over directions.", "The distance to the next band is the least at one k-point, among the states within 0.1 eV of the edge.", "Spin–orbit coupling on its heavy atoms can change the masses markedly.", "The moments are held in their order, which a real crystal may have lost at 300 K. Another order, even of nearly the same energy, can halve or double a heavy mass.", "These masses can depend strongly on the U, and with the same U two codes differed by a quarter in one of our tests. Real carriers in such a crystal may hop as small polarons, which are left out.", "Coordinates of k are in the reciprocal axes of the conventional cell.", "The remaining notes are on the crystal's structure and ground state.", "r²SCAN+U+rVV10 can choose the wrong magnetic order, or give one to a crystal that really has none."], "caution": "Some of these results are doubtful; see the notes after them.", "structure": {"cell": {"a": 6.848, "c": 12.887}, "sites": [["Li", "2d", "1/3", "2/3", 0.2501], ["Tl", "1a", 0, 0, 0], ["Tl", "1b", 0, 0, 0.5], ["Mo", "2d", "1/3", "2/3", 0.7359], ["Br", "6g", 0.0059, 0.3469, 0.6191], ["Br", "6g", 0.0092, 0.6262, 0.8509]], "relaxed_in": "r²SCAN+U+rVV10 (U = 2.7 eV on Mo)", "starting_structure": "a calculated one from the Alexandria database"}, "values": {"electron_mass_mₑ": 4.4, "electron_masses_by_direction_mₑ": {"in the ab plane": 6.2, "along c": 2.7}, "electron_density_of_states_mass_mₑ": 4.7, "effective_density_of_conduction_states_at_300_K_per_cm3": 2.5e+20, "conduction_bottom_at": "near k = (0.66, −0.32, 0.37)", "distance_to_the_next_conduction_band_of_its_spin_eV": 2.21, "hole_mass_mₑ": 4.8, "hole_masses_by_direction_mₑ": {"in the ab plane": 4.4, "along c": 5.9}, "hole_density_of_states_mass_mₑ": 9.3, "effective_density_of_valence_states_at_300_K_per_cm3": 7.1e+20, "valence_top_at": "near k = (0.3, −0.27, 0.3)", "distance_to_the_next_valence_band_of_its_spin_eV": 0.16}, "ground_state": {"method": "r²SCAN+U+rVV10", "program": "dft", "energy_above_hull_meV_per_atom": 60, "magnetic_order": "antiferromagnetic"}, "notes_on_the_results": {"notes": ["The valence band comes within 0.02 eV of its top at a point near k = (0.29, −0.25, 0.33) too.", "HSE06 puts the valence top at L, so the holes' masses may differ from these.", "The remaining notes are on the crystal's structure and ground state.", "The crystal's relaxation began in space group P-31c with 18 atoms in the primitive cell, and didn't keep that symmetry.", "Against the structure on which the magnetic orders were first compared, the lowest one's relaxation strains the crystal by up to 1.6% and shifts atoms by up to 0.24 Å.", "The gap in r²SCAN+U+rVV10 may be too narrow, but a U on Mo or W can also open a gap in a crystal that is really a metal."], "on_the_method": {"known_error": "We have no test on magnets or on bands as narrow as its electrons' and holes', whose masses depend strongly on the functional and the U, and whose real carriers often hop as small polarons."}}, "run_times": {"this_property": ["r²SCAN+U+rVV10 single point with band energies, 6 runs (18 atoms, 96 k-points, spin-polarised): from 55 s (bands at 2 k-points) to 4.2 min (bands at 320 k-points) on 16 vCPUs (Intel Xeon), summing to 15 min.", "BoltzTraP2, band interpolation and Boltzmann transport (18 atoms, 8 bands, 571 irreducible k-points): 5 s on 4 vCPUs (AMD EPYC).", "Together these used 4.0 vCPU-hours."]}}